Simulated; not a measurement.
{"formula": "SbAsTeSe2", "space_group": "R3m", "property": "doping limits", "method": {"name": "r²SCAN+rVV10 supercells of the charged native defects, at one k-point, corrected for their size, and set against HSE06's band edges", "program": "VASP 6.6.1, with our DFT code for the band edges and the permittivity, and pydefect 0.10.1 for the correction", "known_error": "Where two crystals' limits differed by 0.75 eV or more, the one with the lower value had reached the higher measured carrier density in 26 of 26 p-type pairs, mostly against three oxides, and 36 of 47 n-type ones, and in wide gaps the limits can be too hopeful by 0.7 eV or more."}, "notes": ["A limit is the Fermi level at which the first of these native defects costs nothing, and says nothing of whether a dopant dissolves or is shallow.", "The remaining notes are on the crystal's structure and ground state.", "The ground state's two gaps alone don't show whether spin–orbit coupling has inverted the bands.", "Without spin–orbit coupling, a narrow gap in r²SCAN+rVV10 of a compound of Sb, Te, Hg or Tl can be too wide as well as too narrow.", "With spin–orbit coupling a gap in r²SCAN+rVV10 is usually too narrow, unless the bands are inverted, so it needn't be nearer the real one than the gap without."], "caution": "Some of these results are doubtful; see the notes after them.", "values": {"host_band_gap_eV": 0.48, "p_type_limit_above_valence_band_eV": -0.23, "n_type_limit_below_conduction_band_eV": 0.29, "growth_for_these_limits": "the best for each doping"}, "structure": {"cell": {"a": 3.994, "c": 29.117}, "sites": [["Sb", "3a", 0, 0, 0], ["As", "3a", 0, 0, 0.2115], ["Te", "3a", 0, 0, 0.8235], ["Se", "3a", 0, 0, 0.3875], ["Se", "3a", 0, 0, 0.6035]], "relaxed_in": "r²SCAN+rVV10", "starting_structure": "a calculated one, made by putting other elements into a structure from the Materials Project or the Crystallography Open Database and relaxing it with the learned potential PET-OMat"}, "ground_state": {"method": "r²SCAN+rVV10", "program": "our DFT code", "energy_above_hull_meV_per_atom": 6, "magnetic_order": "none"}, "notes_on_the_results": {"notes": ["The limits are from vacancies of Sb, As, Te and Se; interstitial Sb, As, Te and Se; the antisites Se on Sb, Se on As, Te on Sb, Te on As, Sb on As, As on Sb, Sb on Se, Sb on Te, As on Se and As on Te. Net charges are in brackets, with any spin. With its electrons paired, each is taken at its usual charges. Unpaired electrons are tried where one of those states has a level for them. A listed state needn't be the defect's stable one anywhere in the gap, and at a high charge may include carriers that the host traps beside it. The supercell has 50 atoms, and its images lie 10.6 Å apart. There, at one mean-value k-point, away from Γ, VASP relaxed 40 defect structures with PBEsol, and then, with r²SCAN+rVV10, each defect's best at each charge that it held. A relaxation stops, often at its first step in the second functional, once it is predicted to gain under 4 meV more in the first or 8 meV in the second, and that gain is counted. One that runs out of steps may have up to 50 meV left. The size correction (after Kumagai and Oba) uses a static permittivity of 20 to over 200 by axis, from our DFT code's perturbation theory with r²SCAN. That functional gives this crystal a direct gap of only 0.30 eV, so the permittivity is a rough one, from a coarse k-mesh that avoids the points of high symmetry.", "Aligned by the mean electrostatic potential, HSE06's valence-band top lies 0.11 eV below r²SCAN+rVV10's, and its conduction-band bottom 0.10 eV above r²SCAN+rVV10's, whose gap is 0.27 eV with the supercell's settings. These values leave out spin–orbit coupling, which narrows the ground state's gap by 0.13 eV. The chemical potentials are bounded by the crystal's competing phases, calculated in our DFT code with r²SCAN+rVV10 at 0 K. Any lower form of its own formula is ignored. These energies put the crystal 6 meV per atom above its competing phases of other formulas, which is within the functional's error, so it is taken as level with them, which narrows the chemical potentials' range or fixes them.", "p-type limit: −0.23 eV, counted from the valence-band top into the gap, and so inside the band. Only with the Fermi level there would interstitial As (3+) cost nothing. By HSE06's edges that is too near the edge to tell whether p-type doping is hindered. This is with chemical potentials, counted from the elements at 0 K, of −0.40 eV for Sb, −0.02 eV for As, 0.00 eV for Te and −0.22 eV for Se, in equilibrium with elemental Te, solid As₂Se₃ from the Materials Project, solid As₂Te₃ from the Materials Project and solid Sb₂Se₃ from the Materials Project.", "In that growth, with the Fermi level at the valence-band top, the formation energies, in the order in which the donors would pin it, are 0.70 eV for interstitial As (3+), 0.48 eV for the Se vacancy (2+), 0.27 eV for Te on As (+), 0.96 eV for interstitial Sb (3+), 0.72 eV for the Te vacancy (2+), 0.41 eV for Te on Sb (+), 0.97 eV for Se on As (+) and 1.45 eV for Se on Sb (+). Interstitial As (3+) has 3 Se at 2.63 to 2.68 Å and 3 Te at 2.83 to 2.90 Å.", "n-type limit: 0.29 eV, counted from the conduction-band bottom into the gap. With the Fermi level there, the Sb vacancy (3−) costs nothing. This gap is too narrow, beside the method's error, to tell whether n-type doping is hindered. This is with chemical potentials, counted from the elements at 0 K, of −0.38 eV for Sb, 0.00 eV for As, −0.01 eV for Te and −0.23 eV for Se, in equilibrium with elemental As, solid As₂Se₃ from the Materials Project, solid As₂Te₃ from the Materials Project and solid Sb₂Se₃ from the Materials Project.", "In that growth, with the Fermi level at the conduction-band bottom, the formation energies, in the order in which the acceptors would pin it, are −0.87 eV for the Sb vacancy (3−), −0.68 eV for the As vacancy (3−), −0.09 eV for As on Te (−), 0.06 eV for As on Se (−), 0.21 eV for Sb on Te (−), 1.09 eV for the Se vacancy (2−), 0.66 eV for Sb on Se (−), 1.69 eV for interstitial Se (2−), 2.22 eV for interstitial Te (2−) and 2.42 eV for interstitial Te (−, spin 1/2). Around the Sb vacancy (3−), its 6 nearest Se (at first 2.79 to 2.95 Å away) move by under 0.05 Å on average.", "Interstitial Sb (5+), interstitial Sb (4+), interstitial As (5+), interstitial As (4+), Sb on As (2+), Sb on As (+), As on Sb (2+), As on Sb (+) and interstitial Se (−) are left out, since each doesn't hold that charge here, and takes electrons from the valence band or from distant atoms. The Se vacancy (−), the Te vacancy (2−) and the Te vacancy (−) are left out, since each doesn't hold that charge here, and gives electrons to the conduction band or to distant atoms. Whether a defect holds a charge was tested only in PBEsol or r²SCAN, so a state that is left out might be held with the Fermi level between r²SCAN's band edge and HSE06's. The p-type limit lies beyond r²SCAN's own band edge, so such a state could pin the Fermi level sooner. A hole or an electron in a wide orbital that is made of a band's own states is taken to move with that band's edge from r²SCAN to HSE06. The formation energies above include that change, which is 0.11 eV for interstitial Te (−, spin 1/2)."]}, "run_times": {"this_property": ["Our DFT code, r²SCAN single point, 2 runs (5 atoms): 6 s (100 k-points) and 8 s (392 k-points) on 4 vCPUs (AMD EPYC).", "Our DFT code, r²SCAN single point with band energies, 3 runs (5 atoms, 200 k-points): from 6 s (bands at 3 k-points) to 18 s (bands at 104 k-points) on 4 vCPUs (AMD EPYC), summing to 32 s.", "Our DFT code, HSE06 single point with band energies (5 atoms, 121 k-points, bands at 6 k-points): 71 s on 16 vCPUs (Intel Xeon).", "Our DFT code, r²SCAN single point with band energies (5 atoms, 169 k-points, bands at 4 k-points): 5 s on 4 vCPUs (AMD EPYC 9R45).", "Our DFT code, r²SCAN DFPT permittivity and Born charges with their ground state (5 atoms, 100 k-points): 3.9 min on 4 vCPUs (AMD EPYC 9R45).", "Our DFT code, r²SCAN DFPT Γ-point phonons with their ground state (5 atoms, 100 k-points): 17 min on 4 vCPUs (Intel Xeon Platinum 8375C).", "pydefect, finite-size charge corrections, 58 runs: 2 to 4 s each on 4 vCPUs (AMD EPYC), summing to 2.6 min.", "Its runs, timed or not, include those on the perfect crystal, and any on an element, but not those behind its hull of competing phases."]}}